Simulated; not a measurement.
{"formula": "Zr4Cu3", "space_group": "I4/mmm", "property": "orbital make-up of the electronic states", "method": {"name": "r²SCAN, with Löwdin's projections of the states", "program": "our DFT code", "known_error": "In our tests on 61 crystals, our DFT code and VASP agreed within 0.05 eV on a centre and 1 point on a share nine times in ten, but another choice of orbitals often changes a share by 10 to 60% of itself, and typically moves a centre by 0.1 eV, or by 0.3 for an early metal's d and 0.7 for a metal's p."}, "notes": ["Our DFT code projects the states on free atoms' orbitals, made orthogonal by Löwdin's method, and our own script averages over energy, so counts and shares are approximate.", "A shell's centre is the mean energy of the middle 80% of its filled states, over all its element's atoms, and its marks are the means around their 10% and 90% points. Its count includes its share of the bonds, so a formally empty shell has one too.", "Energies are from the Fermi level, and states are counted down to −12 eV, or −17 for Zr 4d. A shell may have gaps between its marks, so its centre is a mean and needn't be a level. Weight in a distant band can pull a mark far out, and the centre too.", "Densities of states are of both spins, and are converged to about 5%, except beside narrow peaks and in dips. Those at the Fermi level are averaged over about 0.1 eV, so beside a steep edge they take in its tail.", "The rest of the states lies in shells that aren't named, such as most elements' outer s, or in no orbital, as between the atoms. Most metals' empty p shells aren't projected on, so their neighbours' counts and shares take in part of that weight."], "values": {"filled_shells": {"Zr 4d": {"electrons_per_atom": 3.2, "centre_eV": -1.67, "lower_mark_eV": -4.0, "upper_mark_eV": -0.4}, "Cu 3d": {"electrons_per_atom": 9.7, "centre_eV": -3.39, "lower_mark_eV": -4.2, "upper_mark_eV": -2.4}}, "states_at_the_fermi_level_per_eV_per_atom": 0.65, "mean_states_per_eV_per_atom_in_ranges_from_the_fermi_level": {"−1.5 to 0 eV": 0.87, "−0.3 to 0 eV": 0.68, "0 to 0.3 eV": 0.54, "0 to 1.5 eV": 0.76}, "shares_at_the_fermi_level_percent": {"Zr 4d": 69, "Cu 3d": 6, "the rest": 26}, "states_at_the_fermi_level_per_eV_per_atom_of_its_element": {"Zr 4d": 0.78, "Cu 3d": 0.09}}, "structure": {"cell": {"a": 3.248, "c": 24.138}, "sites": [["Zr", "4e", 0, 0, 0.1586], ["Zr", "4e", 0, 0, 0.429], ["Cu", "2a", 0, 0, 0], ["Cu", "4e", 0, 0, 0.2746]], "relaxed_in": "r²SCAN", "starting_structure": "a calculated one from the Alexandria database"}, "ground_state": {"method": "r²SCAN", "program": "our DFT code", "energy_above_hull_meV_per_atom": 30, "magnetic_order": "none"}, "notes_on_the_results": {"notes": ["Within 1.5 eV of the Fermi level the density of states, per eV and atom and averaged over about 0.1 eV, is highest (1.44) at the upper end of that range. Within 1.5 eV of the Fermi level it is lowest (0.51) at +0.20 eV."]}, "run_times": {"this_property": ["Our DFT code, r²SCAN single point with density of states (7 atoms, 11×11×11 k-mesh, 20×20×20 k-mesh for the density of states): 26 s on 16 vCPUs (AMD EPYC)."]}}